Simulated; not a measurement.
{"formula": "ThPaN3", "space_group": "Pnma", "property": "relaxed structure and formation energy", "method": {"name": "r²SCAN", "program": "dft", "known_error": "On compounds of Pa to Cm in our tests, with or without rVV10, it missed over 50 measured formation enthalpies by 0.07 to 0.08 eV per atom and 147 volumes by 2.2% on average. Its competing phases and elements may have used any of our builds. Put on one zero, their energies agreed within 0.13 meV per atom in nine of ten, but about one magnetic run in fifty ended in another state."}, "notes": ["A learned potential took the relaxation's first steps, and DFT finished it. No distortion of lower symmetry was looked for, except any that an order of spins or orbitals brings, so the crystal may be unstable against one.", "The values with spin–orbit coupling rest on a further run, with no atom moved. All the others leave it out. With Pa to Cm we haven't tested the coupling's effect on the formation energy against measurement, and it can differ much between functionals and between programs.", "The hull is built from a list of measured and predicted phases of these elements, in the same method. Most of those were relaxed by a learned potential and then loosely by DFT, which in a few left the potential's cell as it was.", "In our tests the cohesive energies of Th to Cm missed by up to 1 eV per atom.", "A label such as N1 counts that element's sites, in the structure's order.", "The formation energy is relative to fcc Th, tetragonal Pa and N₂ molecules.", "Our list of phases has no other structure of this formula, so none was compared.", "Few compounds of Pa have been made, so a missing competing phase is likelier than usual.", "Thorium and protactinium have no stable isotopes, so this crystal is radioactive.", "The gap in r²SCAN is typically 20 to 30% too narrow, by our tests.", "With spin–orbit coupling a gap in r²SCAN is usually too narrow, so it needn't be nearer the real one than the gap without."], "values": {"formation_energy_eV_per_atom": -1.894, "energy_above_hull_meV_per_atom": 0, "cohesive_energy_eV_per_atom": 7.23, "band_gap_eV": 2.28, "gap_is_direct": false, "least_direct_gap_eV": 2.34, "density_g_per_cm3": 10.63, "volume_Å3_per_atom": 15.79, "magnetic_order": "none", "formation_energy_with_spin_orbit_eV_per_atom": -1.915, "band_gap_with_spin_orbit_eV": 1.97, "least_direct_gap_with_spin_orbit_eV": 2.0, "dimensions_of_bonding": 3, "is_polar": false, "nearest_neighbours_Å": {"Pa–N": 2.24, "Th–N": 2.36}, "neighbours": {"Th": "8 N (6 at 2.36 to 2.84 and 2 at 3.19 Å) and 6 Pa (2 at 3.53, 2 at 3.64 and 2 at 3.75 Å) [2 more N at 3.73 to 3.78 Å]", "Pa": "6 N (2 at 2.24, 2 at 2.29 and 2 at 2.35 Å) and 6 Th (2 at 3.53, 2 at 3.64 and 2 at 3.75 Å) [PaN₆ octahedron, angles 86 to 94°]", "N1": "2 Pa at 2.35 Å and 2 Th at 2.36 and 2.55 Å", "N2": "2 Pa at 2.24 and 2.29 Å and 3 Th (1 at 2.39, 1 at 2.84 and 1 at 3.19 Å)"}, "lowest_mixture_of_other_formulas": [{"formula": "Th3N4", "space_group": "R-3m", "share_of_atoms": 0.467, "formation_energy_eV_per_atom": -1.84, "structure_is_from": "the Materials Project"}, {"formula": "Pa7N12", "space_group": "R-3", "share_of_atoms": 0.372, "formation_energy_eV_per_atom": -1.9, "structure_is_by_analogy": true}, {"formula": "Pa16N25", "space_group": "R3", "share_of_atoms": 0.161, "formation_energy_eV_per_atom": -1.964, "structure_is_by_analogy": true}], "energy_above_that_mixture_meV_per_atom": -12}, "structure": {"cell": {"a": 6.088, "b": 8.726, "c": 5.944}, "sites": [["Th", "4c", 0.0434, 0.25, 0.4878], ["Pa", "4a", 0, 0, 0], ["N", "4c", 0.4378, 0.25, 0.6308], ["N", "8d", 0.192, 0.5707, 0.696]], "relaxed_in": "r²SCAN", "before_relaxation": {"source": "a guess, made by putting other elements into another crystal's structure, and relaxing or resizing it with learned potentials", "space_group": "Pnma", "cell": {"a": 6.12, "b": 8.711, "c": 5.957}, "sites": [["Th", "4c", 0.0439, 0.25, 0.4891], ["Pa", "4a", 0, 0, 0], ["N", "4c", 0.4377, 0.25, 0.6308], ["N", "8d", 0.1885, 0.5692, 0.693]]}}, "notes_on_the_results": {"notes": ["Through its 8 N, Th shares faces with 2 Pa, edges with 4 Th and 4 Pa, and corners with 6 Th and 2 Pa. Through its 6 N, Pa shares faces with 2 Th, edges with 4 Th, and corners with 2 Th and 6 Pa (Pa–N–Pa 137 to 140°).", "The relaxed crystal is itself among the listed phases, one built by analogy with a form of ThTaN₃.", "No moments survive from a start with parallel spins.", "The band gap is indirect, from a point near k = (0.2, 0.11, 0) to a point near k = (0, 0, 0.39). The least direct gap lies at a point near k = (0.2, 0, 0). Here k is in the reciprocal axes of the conventional cell."]}, "run_times": {"relaxation_and_ground_state": ["The learned potential PET-MAD, first guess at the structure, which DFT may not use (20 atoms): 16 s on 4 vCPUs (AMD EPYC).", "r²SCAN single point, 3 runs (20 atoms): from 8 s (24 k-points) to 36 s (144 k-points) on 4 vCPUs (Intel Xeon), summing to 76 s.", "r²SCAN relaxation (20 atoms, 36 k-points, 7 steps): 11 s on 16 vCPUs (Intel Xeon).", "r²SCAN single point with band energies (20 atoms, 36 k-points, bands at 74 k-points): 9 s on 16 vCPUs (AMD EPYC).", "r²SCAN single point with band energies, 2 runs (20 atoms, 36 k-points): 21 s (bands at 10 k-points) and 33 s (bands at 26 k-points) on 4 vCPUs (Intel Xeon).", "r²SCAN+SOC single point with band energies, 2 runs (20 atoms, 24 k-points): 19 s (with a search for the band edges over many further k-points) and 21 s (bands at 15 k-points) on 16 vCPUs (Intel Xeon).", "Together these used 26 vCPU-minutes."]}}